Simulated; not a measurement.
{"formula": "Nb4CoNi", "space_group": "I422", "property": "electric field gradients and quadrupole couplings", "method": {"name": "r²SCAN", "program": "our DFT code", "known_error": "In our tests on 74 crystals, 83 quadrupole couplings of various elements lay typically 10% from the measured ones, and within 25% four times in five, though small ones can be far off."}, "notes": ["The gradients are for atoms at rest. Vzz is the tensor's principal value of largest size. A coupling is the size of eQVzz/h, for the isotope's tabulated quadrupole moment Q (Stone, IAEA, INDC(NDS)-0833, 2021).", "The gradient at Ni is less sure than the known error says. In our repeats of gradients over 0.3 × 10²¹ V/m² that passed our other checks, our DFT code's and VASP's sizes differed by over a quarter at 17 of 48 sites of Ni and 12 of 44 of Ir, against 4% of all others."], "caution": "Some of these results are doubtful; see the notes after them.", "structure": {"cell": {"a": 6.141, "c": 4.926}, "sites": [["Nb", "8j", 0.1591, 0.6591, 0.25], ["Co", "2a", 0, 0, 0], ["Ni", "2b", 0, 0, 0.5]], "relaxed_in": "r²SCAN", "starting_structure": "a guess, made by putting other elements into another crystal's structure, and relaxing or resizing it with learned potentials"}, "values": {"sites": {"Nb": {"Vzz_1e21_V_per_m2": 4.54, "asymmetry": 0.94, "Vzz_axis": "at right angles to c (towards a neighbouring Nb)", "isotope": "93Nb", "quadrupole_coupling_size_MHz": 35.1, "highest_NQR_line_MHz": 5.41}, "Co": {"Vzz_1e21_V_per_m2": 1.58, "asymmetry": 0.0, "isotope": "59Co", "quadrupole_coupling_size_MHz": 16.0, "highest_NQR_line_MHz": 3.43}, "Ni": {"Vzz_1e21_V_per_m2": 1.46, "asymmetry": 0.0, "isotope": "61Ni", "quadrupole_coupling_size_MHz": 5.73, "highest_NQR_line_MHz": 2.86}}}, "ground_state": {"method": "r²SCAN", "program": "our DFT code", "energy_above_hull_meV_per_atom": 0, "magnetic_order": "none"}, "notes_on_the_results": {"notes": ["By Löwdin's projections, Nb's d orbitals hold 4.36 electrons, and dxy + dx²−y² − (dxz + dyz)/2 − dz² is −0.05, with z along the axis of Vzz. These counts move charge from anions to cations, so they compare only between sites with like neighbours, and to about 0.03 electron. A positive imbalance makes Vzz more positive, but uneven p orbitals, which aren't counted, often outweigh it.", "At Co and Ni, a coarser mesh of k-points may change the gradient by up to a quarter, or by 0.04 × 10²¹ V/m² where it is small.", "Where the asymmetry is near 1, Vzz's sign and axis say little."]}, "run_times": {"this_property": ["Our DFT code, r²SCAN single point with electric field gradients (6 atoms, 17×17×17 k-mesh): 21 s on 16 vCPUs (AMD EPYC).", "Our DFT code, r²SCAN single point with electric field gradients (6 atoms, 13×13×13 k-mesh): 39 s on 4 vCPUs (AMD EPYC).", "Our DFT code, r²SCAN single point (6 atoms, 10×10×10 k-mesh): 24 s on 4 vCPUs (AMD EPYC).", "Together these used 9.8 vCPU-minutes."]}}